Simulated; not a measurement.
{"material": "amorphous Si₇₅Ba₂₅ oxynitride with 51% N", "nominal_atomic_percent": {"Ba": 10.44, "N": 29.7, "O": 28.54, "Si": 31.32}, "how_its_cells_were_made": "The learned potential PET-MAD-S 1.6 cooled 6 melts of about 101 atoms (starting temperature 3600 to 4300 K) at 78 to 95 K/ps, with its pressure corrected to DFT's, to 45% of their starting temperature, and then to 300 K in a few ps. VASP, in r²SCAN+rVV10 without spin, then relaxed each glass's atoms and volume at 0 K. Springs kept the hot anions from pairing. So fast a quench leaves more disorder than a real glass has, and the composition may really crystallise or unmix.", "cell": "Number 2 of 6. One cell's values scatter about the glass's.", "atoms_in_the_cell": {"Ba": 11, "N": 30, "O": 28, "Si": 31}, "structure": {"method": "A learned potential's quench, last relaxed in r²SCAN+rVV10 by our DFT code.", "cubic_cell_side_angstrom": 11.248, "positions_angstrom": {"Ba": [[7.39, 0.33, 10.04], [10.13, 5.44, 9.1], [5.14, 3.34, 2.86], [0.41, 9.87, 0.1], [0.68, 2.47, 1.92], [2.71, 6.19, 0.32], [11.05, 1.05, 8.03], [3.93, 7.78, 3.8], [9.33, 3.04, 5.18], [2.59, 3.17, 5.87], [6.85, 7.46, 0.37]], "N": [[9.6, 1.41, 3.06], [7.24, 6.04, 5.37], [9.21, 9.73, 3.23], [10.38, 7.4, 2.69], [2.02, 3.38, 10.82], [0.46, 6.65, 7.36], [2.38, 1.09, 3.81], [9.96, 6.05, 5.21], [7.02, 4.7, 0.64], [6.32, 3.08, 9.42], [3.7, 10.22, 8.14], [3.77, 9.77, 10.49], [6.53, 9.99, 3.63], [7.94, 4.52, 7.49], [0.29, 8.2, 4.97], [1.65, 10.67, 6.09], [0.12, 10.6, 3.82], [9.16, 0.28, 5.53], [8.47, 5.14, 3.0], [7.54, 1.77, 7.39], [3.75, 4.11, 8.69], [8.39, 8.53, 5.5], [6.11, 3.44, 5.52], [3.05, 10.19, 1.95], [2.31, 8.36, 6.78], [8.14, 10.28, 7.81], [6.31, 0.46, 5.77], [4.97, 0.58, 3.21], [3.71, 7.11, 8.69], [4.04, 1.48, 9.88]], "O": [[1.75, 8.36, 9.33], [9.52, 0.57, 0.35], [1.66, 5.63, 9.26], [2.05, 6.6, 2.71], [9.07, 3.05, 1.17], [0.41, 7.24, 0.25], [8.91, 7.42, 7.52], [4.46, 7.98, 1.16], [5.39, 5.57, 7.19], [9.16, 2.81, 9.27], [2.48, 4.02, 3.24], [4.75, 1.97, 7.34], [5.62, 5.76, 3.18], [1.44, 5.61, 5.08], [5.55, 5.64, 9.95], [9.25, 8.25, 0.25], [4.65, 3.57, 0.21], [0.43, 1.71, 5.41], [4.24, 10.0, 5.36], [3.29, 1.64, 1.33], [10.67, 9.45, 7.2], [7.44, 7.6, 3.16], [11.21, 4.84, 3.12], [1.17, 3.26, 8.11], [7.26, 0.97, 1.69], [1.67, 0.18, 9.69], [9.61, 5.62, 0.68], [5.72, 10.29, 0.96]], "Si": [[8.59, 6.88, 5.97], [9.73, 0.0, 3.97], [4.73, 2.66, 8.81], [7.1, 6.06, 3.67], [6.65, 4.81, 6.42], [1.87, 7.1, 8.18], [6.13, 2.02, 6.4], [7.85, 3.13, 8.42], [3.39, 2.48, 11.18], [10.71, 8.92, 3.64], [1.17, 0.4, 4.72], [9.98, 5.92, 3.47], [6.01, 4.21, 10.71], [8.51, 4.56, 1.33], [0.8, 9.14, 6.31], [2.05, 4.01, 9.22], [7.89, 0.22, 6.6], [3.38, 8.77, 9.13], [6.24, 11.08, 2.3], [4.6, 5.66, 8.58], [7.89, 8.99, 3.93], [1.55, 5.3, 3.46], [3.32, 0.45, 2.61], [9.03, 9.08, 7.05], [8.91, 1.42, 1.57], [5.44, 10.89, 4.63], [4.15, 9.54, 0.88], [0.28, 6.62, 5.73], [10.23, 7.19, 0.95], [3.25, 11.2, 9.53], [3.1, 9.89, 6.59]]}}, "density": {"method": "The volume that VASP's r²SCAN+rVV10 gave after the learned potential's quench.", "known_error": "It was 4% from the measured density (root mean square) in 45 oxide glasses and dense films.", "g_per_cm3": 3.79}, "thermal_conductivity": {"method": "Calculated by the harmonic theory of Allen and Feldman, in r²SCAN+rVV10 without spin, by our plane-wave PAW DFT code. That relaxed the cell's atoms again at its volume, to 0.003 eV/Å, and found its force constants by perturbation theory, at 500 eV and Γ. They were interpolated to 4×4×4 wavevectors, with the long-ranged forces of the Born charges. A mode's diffusivity sums its couplings to the others by the heat flux, and we gave that sum's delta function a Gaussian's standard deviation of 1.5 meV, which is four spacings of the lower half of the modes. The modes have Bose–Einstein statistics, and the structure is frozen at every temperature. Anharmonicity, the long free paths of sound waves, any electrons' heat and a film's interfaces are left out.", "known_error": "It usually reads low, and it failed its check on films. For about 55 bulk oxide glasses at room temperature, it gave a median 0.8 of the measured value, and 0.65 to 1.1 for eight in ten. About a quarter of those were measured as diffusivities, which we multiplied by our own heat capacities. For 19 oxide and nitride films the median was 0.8 too, but that range was 0.5 to 1.6, and it predicted the changes between one laboratory's films no better than assuming none. In–Zn and In–Ga–Zn oxides read 0.45 to 0.75, and no oxide of Hf or Zr could be checked. Other temperatures are nearly unchecked, and the cold values can be much lower still, as Si₃N₄'s was at 100 K.", "at_300_k_w_per_m_k": 0.69, "along_x_y_and_z_at_300_k_w_per_m_k": [0.656, 0.77, 0.642], "by_temperature_w_per_m_k": {"100 K": 0.308, "150 K": 0.448, "200 K": 0.552, "250 K": 0.631, "300 K": 0.69, "400 K": 0.77, "500 K": 0.819, "600 K": 0.85}}, "dielectric_response": {"method": "Perturbation theory in r²SCAN+rVV10 by our DFT code, on a shifted 2×2×2 mesh, with the ions' part from the harmonic modes at Γ. One soft mode can dominate that part in a cell.", "known_error": "These weren't themselves checked against measurements. In 356 oxide cells both constants were a median 2% above those of a method in VASP, whose static constant erred by about 25% against measured oxides. That one was 1.6 to 1.8 times too high for five of nine films with much La or Zr, and only 0.4 to 0.6 of the four highest measured constants, those of Nb₂O₅, SrTa₂O₆, LaLuO₃ and a bismuth borate.", "electronic_dielectric_constant": 3.34, "static_dielectric_constant": 9.65, "mean_born_charges_e": {"Ba": 2.7, "N": -2.3, "O": -2.01, "Si": 3.08}}, "run_times": ["r²SCAN+rVV10 relaxation, perturbation theory with a field and Allen–Feldman sums in our DFT code (100 atoms): 338 s on 16 vCPUs (AMD EPYC)."]}